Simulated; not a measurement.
{"material": "Na₀.₅Ag₀.₅NbO₃/LaAlO₃ on Na₀.₅Ag₀.₅NbO₃(001)", "family": "junctions of perovskite oxides", "design": {"substrate": "Na0.5Ag0.5NbO3", "face": "001", "first": "Na0.5Ag0.5NbO3", "second": "LaAlO3"}, "junction": "Na₀.₅Ag₀.₅NbO₃/LaAlO₃ on Na₀.₅Ag₀.₅NbO₃(001)", "structure": "perovskite", "substrate": "Na₀.₅Ag₀.₅NbO₃", "face": "(001)", "method": {"program": "dft", "version": "0.2.0 for most permittivities and relaxations of superlattices", "settings": "PAW at 520 eV. Each layer is relaxed in r²SCAN as a strained bulk crystal. Its band edges are those of a dielectric-dependent hybrid, which is PBE0 with its share of exact exchange set once to the inverse of the layer's electronic permittivity in r²SCAN. r²SCAN adds the shifts from a finer k-mesh and from spin–orbit coupling. The potentials at the atoms of an r²SCAN superlattice line up the two layers, whose middles are held while the interfaces relax, and the barriers are the mean of its two interfaces'."}, "check_against_measurements": {"summary": "The barrier for holes was compared with five measured junctions (Schafranek et al., 2011; Treske et al., 2015; Baniecki et al., 2017; Kim et al., 2019; Hoffmann et al., 2026), which are too few for a verdict. Two of the five are photoemission values that their authors think 0.3 and 0.4 eV too small, and two more junctions were left out since laboratories disagree. Its mean error was 0.58 eV in a value, more than the measured values' mean size of 0.34 eV, and 0.43 eV in a change between two junctions, which beats predicting no change (0.73 eV) only through one of the five. Two barriers calculated as 1.1 eV were measured as 0.16 and 0.30 eV, and one calculated as −0.54 eV as 0.15 eV. HSE06, which hadn't been chosen beforehand, did better on the same five, with 0.37 eV in a value and 0.16 eV in a change. The barrier for electrons did worse than predicting no change, with a mean error of 1.2 eV on six junctions, whose values were derived from valence offsets and gaps, or from tunnelling fits that their authors call underestimates (Kim et al., 2017 and 2019; Cho et al., 2021). Alloys and the gaps are unchecked.", "properties": {"barrier for holes": {"bar": "missed, with too few cases, an error in a change of 0.43 eV, against a bar of 0.35 and 0.73 for predicting no change, and an error in a value of 0.58 eV, against a bar of 0.17", "least_change_taken_as_resolved": "0.75 eV"}}, "failed": {"barrier for electrons": "an error in a change of 0.83 eV, against a bar of 0.13 and 0.27 for predicting no change"}}, "warnings": "An alloy is one small ordered cell, the interfaces are undoped, and the atoms don't vibrate. Whether a layer could be grown, or would relax its strain, separate or take another structure, is untested. Each bulk layer keeps a centre of inversion, so a ferroelectric is calculated unpolarised. The superlattice's free planes can polarise. In five junctions with a titanate, barring their moves in the plane changed the r²SCAN line-up by up to 0.05 eV. Relaxed in the DFT code's r²SCAN, eleven alloys' lattice constants lay from 0.1% below to 0.8% above the interpolated ones, so an alloy's strains can be out by that much. Two B cations in equal amounts are in rock-salt order, whose gap may be far from a random alloy's. The layers share an AO plane at one interface and a BO₂ plane at the other, and the barriers are the mean of the two. Those planes leave no charge even where the cations' valences differ, so any electron gas is left out.", "definitions": "The barrier for electrons is the second layer's conduction edge less the first's, and that for holes is the first's valence edge less the second's. Of the four methods, the last is the result, and the only one that the check against measurements speaks of. The substrate only sets the lattice in the plane. Strain is positive under tension, against a lattice that in an alloy is interpolated linearly between calculated ones.", "barriers_from_the_first_layer_into_the_second_eV": {"r²SCAN": {"electrons": 2.106, "holes": 0.135}, "HSE06": {"electrons": 2.032, "holes": 0.103}, "dielectric-dependent hybrid": {"electrons": 2.206, "holes": 0.547}, "that hybrid with spin–orbit coupling": {"electrons": 2.21, "holes": 0.636}}, "calculated_alignment": "straddling (type I)", "layers": [{"material": "Na₀.₅Ag₀.₅NbO₃", "is_an_ordered_model_of_an_alloy": true, "strains_along_the_cell_vectors_in_the_plane_percent": [0.0, 0.0], "principal_strains_in_the_plane_percent": [-0.0, -0.0], "strain_along_the_growth_percent": 0.4, "mean_bonds_A": {"Nb–O": 1.989}, "mean_B_O_B_angles_degrees": {"in the plane": 158.2, "across the plane": 160.6}, "electronic_permittivity_r2scan": 6.39, "share_of_exact_exchange": 0.157, "orbitals_of_the_edges_r2scan": {"valence": {"O 2p": 0.421, "Ag 4d": 0.577}, "conduction": {"Nb 4d": 0.999}}, "gap_eV": {"r²SCAN": 1.636, "HSE06": 2.643, "dielectric-dependent hybrid": 2.576, "that hybrid with spin–orbit coupling": 2.486}, "structure_before_relaxing_A": {"symbols": ["O", "O", "O", "O", "O", "O", "O", "O", "O", "O", "O", "O", "Nb", "Nb", "Nb", "Nb", "Na", "Ag", "Na", "Ag"], "cell": [[5.523, 0.0, 0.0], [0.0, 5.523, 0.0], [0.0, 0.0, 7.811]], "positions": [[1.242675, 1.518825, -0.195268], [4.004175, 1.242675, 0.195268], [1.518825, 4.280325, -0.195268], [4.280325, 4.004175, 0.195268], [0.276161, 0.0, 1.95275], [2.485339, 2.7615, 1.95275], [1.242675, 1.518825, 4.100768], [4.004175, 1.242675, 3.710232], [1.518825, 4.280325, 4.100768], [4.280325, 4.004175, 3.710232], [-0.276161, 0.0, 5.85825], [3.037661, 2.7615, 5.85825], [0.0, 0.0, 0.0], [2.7615, 2.7615, 0.0], [0.0, 0.0, 3.9055], [2.7615, 2.7615, 3.9055], [2.7615, 0.0, 1.95275], [0.0, 2.7615, 1.95275], [2.7615, 0.0, 5.85825], [0.0, 2.7615, 5.85825]]}, "structure_after_relaxing_A": {"symbols": ["O", "O", "O", "O", "O", "O", "O", "O", "O", "O", "O", "O", "Nb", "Nb", "Nb", "Nb", "Na", "Ag", "Na", "Ag"], "cell": [[5.523, 0.0, 0.0], [0.0, 5.523, 0.0], [0.0, 0.0, 7.841912]], "positions": [[1.19923, 1.562246, 7.50599], [3.909585, 1.148121, 0.00231], [1.613415, 4.374879, 7.839602], [4.32377, 3.960754, 0.335922], [0.205526, 0.265527, 1.960478], [2.493394, 2.560063, 1.960478], [1.19923, 1.562246, 4.256878], [3.909585, 1.148121, 3.918646], [1.613415, 4.374879, 3.923266], [4.32377, 3.960754, 3.585034], [5.317474, -0.265527, 5.881434], [3.029606, 2.962937, 5.881434], [-0.0, 0.0, -0.0], [2.7615, 2.7615, -0.0], [-0.0, 0.0, 3.920956], [2.7615, 2.7615, 3.920956], [2.782701, -0.022257, 1.960478], [0.037446, 2.722752, 1.960478], [2.740299, 0.022257, 5.881434], [-0.037446, 2.800248, 5.881434]]}}, {"material": "LaAlO₃", "is_an_ordered_model_of_an_alloy": false, "strains_along_the_cell_vectors_in_the_plane_percent": [2.98, 2.98], "principal_strains_in_the_plane_percent": [2.98, 2.98], "strain_along_the_growth_percent": -2.29, "mean_bonds_A": {"Al–O": 1.93}, "mean_B_O_B_angles_degrees": {"in the plane": 169.8, "across the plane": 164.2}, "electronic_permittivity_r2scan": 4.38, "share_of_exact_exchange": 0.228, "orbitals_of_the_edges_r2scan": {"valence": {"O 2p": 0.944, "La 5p": 0.006, "La 5d": 0.043, "La 4f": 0.006}, "conduction": {"O 2s": 0.049, "O 2p": 0.032, "La 5d": 0.88, "La 4f": 0.036}}, "gap_eV": {"r²SCAN": 3.878, "HSE06": 4.777, "dielectric-dependent hybrid": 5.33, "that hybrid with spin–orbit coupling": 5.332}, "structure_before_relaxing_A": {"symbols": ["O", "O", "O", "O", "O", "O", "O", "O", "O", "O", "O", "O", "Al", "Al", "Al", "Al", "La", "La", "La", "La"], "cell": [[5.523, 0.0, 0.0], [0.0, 5.523, 0.0], [0.0, 0.0, 7.451402]], "positions": [[1.242675, 1.518825, -0.186296], [4.004175, 1.242675, 0.186296], [1.518825, 4.280325, -0.186296], [4.280325, 4.004175, 0.186296], [0.276134, 0.0, 1.86285], [2.485366, 2.7615, 1.86285], [1.242675, 1.518825, 3.911996], [4.004175, 1.242675, 3.539405], [1.518825, 4.280325, 3.911996], [4.280325, 4.004175, 3.539405], [-0.276134, 0.0, 5.588551], [3.037634, 2.7615, 5.588551], [0.0, 0.0, 0.0], [2.7615, 2.7615, 0.0], [0.0, 0.0, 3.725701], [2.7615, 2.7615, 3.725701], [2.7615, 0.0, 1.86285], [0.0, 2.7615, 1.86285], [2.7615, 0.0, 5.588551], [0.0, 2.7615, 5.588551]]}, "structure_after_relaxing_A": {"symbols": ["O", "O", "O", "O", "O", "O", "O", "O", "O", "O", "O", "O", "Al", "Al", "Al", "Al", "La", "La", "La", "La"], "cell": [[5.523, 0.0, 0.0], [0.0, 5.523, 0.0], [0.0, 0.0, 7.410598]], "positions": [[1.379898, 1.381757, 7.235971], [4.141398, 1.379743, 0.174627], [1.381602, 4.143257, 7.235971], [4.143102, 4.141243, 0.174627], [0.256861, 0.000286, 1.85265], [2.504639, 2.761786, 1.85265], [1.379898, 1.381757, 3.879926], [4.141398, 1.379743, 3.530672], [1.381602, 4.143257, 3.879926], [4.143102, 4.141243, 3.530672], [5.266139, -0.000286, 5.557949], [3.018361, 2.761214, 5.557949], [0.0, 0.0, 0.0], [2.7615, 2.7615, 0.0], [0.0, 0.0, 3.705299], [2.7615, 2.7615, 3.705299], [2.757374, -0.000699, 1.85265], [0.004126, 2.760801, 1.85265], [2.765626, 0.000699, 5.557949], [-0.004126, 2.762199, 5.557949]]}}], "superlattice": {"thicknesses_A": {"LaAlO₃": 20.4, "Na₀.₅Ag₀.₅NbO₃": 25.5}, "atoms_held": [1, 3, 6, 8, 11, 14, 17, 20, 23, 26, 29, 31, 34, 36, 39, 42, 45, 48, 51, 53, 56, 59, 63, 66, 70, 73, 76, 79, 82, 85, 89, 92, 95, 98, 102, 105, 108, 111, 115, 118], "structure_before_relaxing_A": {"symbols": ["O", "O", "O", "O", "O", "O", "O", "O", "O", "O", "O", "O", "O", "O", "O", "O", "O", "O", "O", "O", "O", "O", "O", "O", "O", "O", "O", "O", "O", "O", "O", "O", "O", "Al", "Al", "Al", "Al", "Al", "Al", "Al", "Al", "Al", "Al", "Al", "La", "La", "La", "La", "La", "La", "La", "La", "La", "La", "La", "O", "O", "O", "O", "O", "O", "O", "O", "O", "O", "O", "O", "O", "O", "O", "O", "O", "O", "O", "O", "O", "O", "O", "O", "O", "O", "O", "O", "O", "O", "O", "O", "O", "O", "O", "O", "O", "O", "O", "Nb", "Nb", "Nb", "Nb", "Nb", "Nb", "Nb", "Nb", "Nb", "Nb", "Nb", "Nb", "Nb", "Na", "Na", "Na", "Ag", "Ag", "Ag", "Na", "Na", "Na", "Na", "Ag", "Ag", "Ag"], "cell": [[5.523, 0.0, 0.0], [0.0, 5.523, 0.0], [0.0, 0.0, 45.865358]], "positions": [[1.379898, 1.381757, 45.690731], [1.379898, 1.381757, 7.235971], [1.379898, 1.381757, 14.646569], [4.141398, 1.379743, 7.585225], [4.141398, 1.379743, 14.995823], [1.381602, 4.143257, 45.690731], [1.381602, 4.143257, 7.235971], [1.381602, 4.143257, 14.646569], [4.143102, 4.141243, 7.585225], [4.143102, 4.141243, 14.995823], [0.256861, 0.000286, 1.85265], [0.256861, 0.000286, 9.263248], [0.256861, 0.000286, 16.673846], [2.504639, 2.761786, 1.85265], [2.504639, 2.761786, 9.263248], [2.504639, 2.761786, 16.673846], [1.379898, 1.381757, 3.879926], [1.379898, 1.381757, 11.290524], [1.379898, 1.381757, 18.701122], [4.141398, 1.379743, 3.530672], [4.141398, 1.379743, 10.94127], [4.141398, 1.379743, 18.351868], [1.381602, 4.143257, 3.879926], [1.381602, 4.143257, 11.290524], [1.381602, 4.143257, 18.701122], [4.143102, 4.141243, 3.530672], [4.143102, 4.141243, 10.94127], [4.143102, 4.141243, 18.351868], [5.266139, 5.522714, 5.557949], [5.266139, 5.522714, 12.968547], [3.018361, 2.761214, 5.557949], [3.018361, 2.761214, 12.968547], [3.018361, 2.761214, 20.379145], [0.0, -0.0, -0.0], [0.0, -0.0, 7.410598], [0.0, -0.0, 14.821196], [2.7615, 2.7615, 7.410598], [2.7615, 2.7615, 14.821196], [0.0, -0.0, 3.705299], [0.0, -0.0, 11.115897], [0.0, -0.0, 18.526495], [2.7615, 2.7615, 3.705299], [2.7615, 2.7615, 11.115897], [2.7615, 2.7615, 18.526495], [2.757374, 5.522301, 1.85265], [2.757374, 5.522301, 9.263248], [2.757374, 5.522301, 16.673846], [0.004126, 2.760801, 1.85265], [0.004126, 2.760801, 9.263248], [0.004126, 2.760801, 16.673846], [2.765626, 0.000699, 5.557949], [2.765626, 0.000699, 12.968547], [5.518874, 2.762199, 5.557949], [5.518874, 2.762199, 12.968547], [5.518874, 2.762199, 20.379145], [1.19923, 1.562246, 22.0037], [1.19923, 1.562246, 29.845612], [1.19923, 1.562246, 37.687524], [3.909585, 1.148121, 22.341933], [3.909585, 1.148121, 30.183845], [3.909585, 1.148121, 38.025756], [3.909585, 1.148121, 0.00231], [1.613415, 4.374879, 22.337313], [1.613415, 4.374879, 30.179225], [1.613415, 4.374879, 38.021137], [4.32377, 3.960754, 22.675544], [4.32377, 3.960754, 30.517456], [4.32377, 3.960754, 38.359368], [4.32377, 3.960754, 0.335922], [0.205526, 0.265527, 24.300101], [0.205526, 0.265527, 32.142012], [0.205526, 0.265527, 39.983924], [2.493394, 2.560063, 24.300101], [2.493394, 2.560063, 32.142012], [2.493394, 2.560063, 39.983924], [1.19923, 1.562246, 26.5965], [1.19923, 1.562246, 34.438412], [1.19923, 1.562246, 42.280325], [3.909585, 1.148121, 26.258269], [3.909585, 1.148121, 34.10018], [3.909585, 1.148121, 41.942092], [1.613415, 4.374879, 26.262889], [1.613415, 4.374879, 34.1048], [1.613415, 4.374879, 41.946713], [4.32377, 3.960754, 25.924656], [4.32377, 3.960754, 33.766569], [4.32377, 3.960754, 41.60848], [5.317474, 5.257473, 20.379145], [5.317474, 5.257473, 28.221056], [5.317474, 5.257473, 36.062969], [5.317474, 5.257473, 43.904881], [3.029606, 2.962937, 28.221056], [3.029606, 2.962937, 36.062969], [3.029606, 2.962937, 43.904881], [0.0, 0.0, 22.339623], [0.0, 0.0, 30.181534], [0.0, 0.0, 38.023447], [2.7615, 2.7615, 22.339623], [2.7615, 2.7615, 30.181534], [2.7615, 2.7615, 38.023447], [2.7615, 2.7615, 0.0], [0.0, 0.0, 26.260578], [0.0, 0.0, 34.10249], [0.0, 0.0, 41.944402], [2.7615, 2.7615, 26.260578], [2.7615, 2.7615, 34.10249], [2.7615, 2.7615, 41.944402], [2.782701, 5.500743, 24.300101], [2.782701, 5.500743, 32.142012], [2.782701, 5.500743, 39.983924], [0.037446, 2.722752, 24.300101], [0.037446, 2.722752, 32.142012], [0.037446, 2.722752, 39.983924], [2.740299, 0.022257, 20.379145], [2.740299, 0.022257, 28.221056], [2.740299, 0.022257, 36.062969], [2.740299, 0.022257, 43.904881], [5.485554, 2.800248, 28.221056], [5.485554, 2.800248, 36.062969], [5.485554, 2.800248, 43.904881]]}, "structure_after_relaxing_A": {"symbols": ["O", "O", "O", "O", "O", "O", "O", "O", "O", "O", "O", "O", "O", "O", "O", "O", "O", "O", "O", "O", "O", "O", "O", "O", "O", "O", "O", "O", "O", "O", "O", "O", "O", "Al", "Al", "Al", "Al", "Al", "Al", "Al", "Al", "Al", "Al", "Al", "La", "La", "La", "La", "La", "La", "La", "La", "La", "La", "La", "O", "O", "O", "O", "O", "O", "O", "O", "O", "O", "O", "O", "O", "O", "O", "O", "O", "O", "O", "O", "O", "O", "O", "O", "O", "O", "O", "O", "O", "O", "O", "O", "O", "O", "O", "O", "O", "O", "O", "Nb", "Nb", "Nb", "Nb", "Nb", "Nb", "Nb", "Nb", "Nb", "Nb", "Nb", "Nb", "Nb", "Na", "Na", "Na", "Ag", "Ag", "Ag", "Na", "Na", "Na", "Na", "Ag", "Ag", "Ag"], "cell": [[5.523, 0.0, 0.0], [0.0, 5.523, 0.0], [0.0, 0.0, 45.865358]], "positions": [[1.367431, 1.3575, 45.669061], [1.379898, 1.381757, 7.235971], [1.375881, 1.385841, 14.635611], [4.141398, 1.379743, 7.585225], [4.138561, 1.379804, 14.981775], [1.387706, 4.173601, 45.799454], [1.381602, 4.143257, 7.235971], [1.375291, 4.139891, 14.645065], [4.143102, 4.141243, 7.585225], [4.136169, 4.149129, 14.986615], [0.26342, 0.068494, 1.852368], [0.256861, 0.000286, 9.263248], [0.246171, 0.01223, 16.662366], [2.506815, 2.688648, 1.893968], [2.504639, 2.761786, 9.263248], [2.523934, 2.752092, 16.662264], [1.381455, 1.376693, 3.920673], [1.379898, 1.381757, 11.290524], [1.346247, 1.417494, 18.668753], [4.141715, 1.377881, 3.561472], [4.141398, 1.379743, 10.94127], [4.177754, 1.419273, 18.371761], [1.381, 4.137199, 3.858387], [1.381602, 4.143257, 11.290524], [1.354887, 4.122574, 18.655637], [4.142061, 4.134079, 3.514581], [4.143102, 4.141243, 10.94127], [4.165531, 4.120347, 18.344862], [5.264697, 5.498835, 5.55962], [5.266139, 5.522714, 12.968547], [3.018866, 2.780448, 5.567953], [3.018361, 2.761214, 12.968547], [2.989155, 2.742251, 20.414091], [-0.014812, -0.013827, -0.049415], [0.0, 0.0, 7.410598], [-0.003617, 0.003633, 14.816975], [2.7615, 2.7615, 7.410598], [2.766108, 2.761078, 14.817086], [-0.001249, 2.9e-05, 3.708597], [0.0, 0.0, 11.115897], [0.011361, 0.019332, 18.504454], [2.761438, 2.750163, 3.739254], [2.7615, 2.7615, 11.115897], [2.747873, 2.763218, 18.504434], [2.743147, 5.518815, 1.864871], [2.757374, 5.522301, 9.263248], [2.765806, 5.525446, 16.730293], [-0.00476, 2.735065, 1.865845], [0.004126, 2.760801, 9.263248], [0.014927, 2.765472, 16.627392], [2.766732, -0.006571, 5.571813], [2.765626, 0.000699, 12.968547], [5.519591, 2.764116, 5.571638], [5.518874, 2.762199, 12.968547], [5.500469, 2.820101, 20.157564], [1.110125, 1.609733, 22.081441], [1.19923, 1.562246, 29.845612], [1.187958, 1.582875, 37.669857], [3.838942, 1.065425, 22.493384], [3.909585, 1.148121, 30.183845], [3.908766, 1.169054, 38.035514], [4.145663, 1.338, 0.18279], [1.597187, 4.33978, 22.169356], [1.613415, 4.374879, 30.179225], [1.650126, 4.405534, 38.00497], [4.42446, 3.822562, 22.498276], [4.32377, 3.960754, 30.517456], [4.326058, 3.956657, 38.381586], [4.162217, 4.142202, 0.295993], [0.271873, 0.162384, 24.300538], [0.205526, 0.265527, 32.142012], [0.222792, 0.252599, 39.985775], [2.487847, 2.726379, 24.309015], [2.493394, 2.560063, 32.142012], [2.437655, 2.573976, 39.962015], [1.176117, 1.600697, 26.569333], [1.19923, 1.562246, 34.438412], [1.167703, 1.573452, 42.301416], [3.903427, 1.149682, 26.19619], [3.909585, 1.148121, 34.10018], [3.851715, 1.116841, 41.877022], [1.667229, 4.425003, 26.350352], [1.613415, 4.374879, 34.1048], [1.586756, 4.356786, 41.998831], [4.362898, 3.94335, 25.941115], [4.32377, 3.960754, 33.766569], [4.311028, 3.949632, 41.606864], [5.28265, 5.471677, 20.412603], [5.291901, 5.291397, 28.218719], [5.317474, 5.257473, 36.062969], [5.266086, 5.358347, 43.949048], [3.043884, 2.946024, 28.220469], [3.029606, 2.962937, 36.062969], [3.088157, 2.868215, 43.848945], [-0.090024, 0.052384, 22.334396], [0.0, 0.0, 30.181534], [0.013413, -0.13255, 38.1035], [2.716626, 2.813738, 22.329806], [2.7615, 2.7615, 30.181534], [2.72116, 2.651248, 37.956396], [2.741858, 2.756238, -0.173317], [0.035532, -0.151005, 26.252329], [0.0, 0.0, 34.10249], [-0.052685, 0.126992, 42.084497], [2.737544, 2.636844, 26.282299], [2.7615, 2.7615, 34.10249], [2.763517, 2.872483, 41.818915], [2.726387, 5.429916, 24.354729], [2.782701, 5.500743, 32.142012], [2.757611, 5.518192, 39.966578], [-0.004795, 2.645304, 24.328434], [0.037446, 2.722752, 32.142012], [-0.008945, 2.670658, 39.989598], [2.729626, 0.066042, 20.205251], [2.780145, -0.032606, 28.255255], [2.740299, 0.022257, 36.062969], [2.701375, 0.075608, 43.854312], [5.466189, 2.775244, 28.241731], [5.485554, 2.800248, 36.062969], [5.550022, 2.85546, 43.959]]}}, "run_times": ["r²SCAN relaxation of a strained layer in the DFT code, 4 runs (20 atoms): 31 to 99 s each on 16 vCPUs (AMD EPYC, Intel Xeon).", "r²SCAN bands and permittivity of a strained layer in the DFT code, 2 runs (20 atoms): 79 to 90 s each on 16 vCPUs (AMD EPYC, Intel Xeon).", "r²SCAN, HSE06, dielectric-dependent hybrid and spin–orbit levels of a strained layer in the DFT code, 2 runs (20 atoms): 91 to 183 s each on 16 vCPUs (AMD EPYC, Intel Xeon).", "r²SCAN relaxation of the superlattice (120 atoms): 701 s on 16 vCPUs (Intel Xeon)."]}